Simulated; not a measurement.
{"formula": "BiInO3", "space_group": "Pnma", "property": "core-level shift in X-ray photoemission", "of": {"line": "In 3d", "reference": "indium, in space group 139"}, "method": {"name": "r²SCAN without spin–orbit coupling, with a core electron taken out of one atom in a supercell of 80 atoms, and the valence electrons relaxed (ΔSCF). Our own script subtracts the reference crystal's result", "program": "VASP 6.6.1, with our DFT code and pydefect 0.10.1 for a charged supercell's images", "known_error": "In our tests on 16 lines of oxides with a gap, 11 shifts were 0.4 to 1.5 eV above the measured ones, by 1.1 on average, and the others, which were Ti's and those of the narrow-gap Bi₂O₂Se, were up to 0.8 below them."}, "notes": ["The hole leaves the supercell charged. The screening part includes a correction of +0.35 eV for its periodic images, with the electrons' permittivity of 5.6 to 5.8 that our DFT code gives in r²SCAN.", "Counted from the valence band's top, as the known error's measurements of such crystals are too, a shift tells as much of that top as of the atom's charge. Counted from the Fermi level, as most spectra are, the line would lie higher by up to that top's real distance from the conduction band. The top is r²SCAN's, whose error differs between kinds of state, so a small shift between two crystals with unlike tops may be the functional's.", "A positive shift is a higher binding energy than the reference's. The initial-state part is from the level's depth in the ground state, and the screening part is positive where the hole is screened less well than in the reference. Satellites, vibrations and surfaces are left out.", "The level's depth is from the crystal's own cell, and the screening part from two runs of the supercell with the same settings, with the hole and without. There the hole's atom is a species of its own, and the others may have softer PAW files.", "The reference was calculated at its measured structure.", "The remaining notes are on the crystal's structure and ground state.", "A real form can lie above another if it is made at high pressure or temperature. DFT can also misrank two forms, as r²SCAN puts rutile above anatase, and hcp Co above bcc.", "With spin–orbit coupling a gap in r²SCAN is usually too narrow, so it needn't be nearer the real one than the gap without."], "values": {"binding_energy_from_the_valence_band_top_eV": 443.05, "binding_energy_shift_eV": -0.85, "initial_state_part_eV": -2.32, "screening_part_eV": 1.47, "counted_from": "the valence band's top", "reference_counted_from": "the Fermi level"}, "structure": {"cell": {"a": 6.038, "b": 8.125, "c": 5.6}, "sites": [["Bi", "4c", 0.0409, 0.25, 0.4881], ["In", "4a", 0, 0, 0], ["O", "4c", 0.4548, 0.25, 0.6327], ["O", "8d", 0.1842, 0.5576, 0.6701]], "relaxed_in": "r²SCAN", "starting_structure": "a calculated one from the Materials Project"}, "ground_state": {"method": "r²SCAN", "program": "our DFT code", "energy_above_hull_meV_per_atom": 36, "magnetic_order": "none"}, "notes_on_the_results": {"notes": ["The remaining notes are on the crystal's structure and ground state.", "Another structure of this formula, one from the Materials Project in space group Pna2_1, lies 8 meV per atom below the crystal.", "Without spin–orbit coupling, a wide gap in r²SCAN of an oxide of Bi is typically within about 10% of the measured edge of absorption."]}, "run_times": {"this_property": ["Our DFT code, r²SCAN DFPT permittivity and Born charges with their ground state (20 atoms, 36 k-points, further k-points of its own for the field's response): 21 s on 16 vCPUs (AMD EPYC).", "pydefect, image-charge correction: 2 s on 4 vCPUs (AMD EPYC).", "Its runs, timed or not, include those on its reference."]}}